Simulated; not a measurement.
{"formula": "NaB3O5", "space_group": "Pna2_1", "property": "Bader charges", "method": {"name": "r²SCAN, with Bader's analysis of the density", "program": "our DFT code", "known_error": "In our tests on over 100 crystals, our DFT code's and VASP's mean charges of an element differed by 0.01 e in the median, and by about 0.3 e at most, in perchlorates, where our DFT code's match a calculation with all the electrons."}, "notes": ["A Bader charge is not an oxidation state: in a salt it's usually smaller, and in an alloy it also counts how the atoms share the space.", "Our own script averages the atoms' charges, and gives any maximum of the density on a bond between two like atoms of a non-metal or metalloid to those atoms.", "The remaining notes are on the crystal's structure and ground state.", "The gap in r²SCAN is typically 20 to 30% too narrow, by our tests."], "values": {"mean_charges_e": {"Na": 0.89, "B": 2.43, "O": -1.64}, "mean_basin_volumes_Å3": {"Na": 8.6, "B": 1.4, "O": 14.9}}, "structure": {"cell": {"a": 9.095, "b": 7.864, "c": 4.892}, "sites": [["Na", "4a", 0.0865, 0.0702, 0], ["B", "4a", 0.0006, 0.3538, 0.3346], ["B", "4a", 0.163, 0.7494, 0.1845], ["B", "4a", 0.1898, 0.4536, 0.0079], ["O", "4a", 0.0481, 0.7793, 1.001], ["O", "4a", 0.0818, 0.5045, 0.8052], ["O", "4a", 0.126, 0.3246, 0.1906], ["O", "4a", 0.181, 0.8815, 0.3655], ["O", "4a", 0.2385, 0.601, 0.1776]], "relaxed_in": "r²SCAN", "starting_structure": "a calculated one from the Open Quantum Materials Database"}, "ground_state": {"method": "r²SCAN", "program": "our DFT code", "energy_above_hull_meV_per_atom": 5, "magnetic_order": "none"}, "run_times": {"this_property": ["Our DFT code, r²SCAN single point with Bader charges (36 atoms, 108 k-points): 41 s on 16 vCPUs (Intel Xeon)."]}}